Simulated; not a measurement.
{"formula": "Ba4InReO8", "space_group": "Cmmm", "property": "refractive index and optical absorption", "method": {"name": "r²SCAN by independent particles, moved to HSE06's gap, without excitons, local fields, phonons or spin–orbit coupling", "program": "dft", "known_error": "We have no test on magnets, and in our tests on 54 other crystals with direct gaps over 1.2 eV, it missed the refractive index measured below the gap by 3% on average."}, "notes": ["Spin–orbit coupling, which is left out, may change the gap and this spectrum.", "The onsets share the error of HSE06's gap. In our one test on a magnet of a 4d or 5d metal HSE06's gap was about 2 eV wider than the measured one, and in 44 magnetic insulators of 3d metals it missed by 0.7 eV on average.", "The remaining notes are on the crystal's structure and ground state.", "The magnetic orders were compared without spin–orbit coupling, which is strong on Re, and can change which is lowest.", "r²SCAN can choose the wrong magnetic order, or give one to a crystal that really has none."], "caution": "Some of these results are doubtful; see the notes after them.", "values": {"refractive_index_at_long_wavelengths": 2.07, "electronic_permittivity": 4.28, "refractive_index_at_589_nm": 2.11, "refractive_index_at_589_nm_by_polarisation": {"along a": 2.1, "along b": 2.14, "along c": 2.09}, "birefringence_at_long_wavelengths": 0.054, "birefringence_at_589_nm": 0.052, "abbe_number": null, "onset_of_direct_absorption_at_1_per_μm_eV": 1.58, "onset_above_band_gap_eV": 0.14, "onset_of_direct_absorption_at_10_per_μm_eV": 2.92, "direct_absorption_at_589_nm_per_μm": 0, "efficiency_of_an_ideal_solar_cell_0.5_μm_thick_by_direct_absorption_percent": 8.3}, "structure": {"cell": {"a": 5.915, "b": 13.227, "c": 5.863}, "sites": [["Ba", "4i", 0, 0.3559, 0], ["Ba", "4j", 0, 0.1443, 0.5], ["In", "2a", 0, 0, 0], ["Re", "2c", 0.5, 0, 0.5], ["O", "4i", 0, 0.1609, 0], ["O", "4j", 0, 0.351, 0.5], ["O", "8o", 0.2576, 0, 0.2679]], "relaxed_in": "r²SCAN", "starting_structure": "a calculated one, made by putting other elements into a structure from the Materials Project or the Crystallography Open Database and relaxing it with the learned potential PET-OMat"}, "ground_state": {"method": "r²SCAN", "program": "dft", "energy_above_hull_meV_per_atom": 0, "magnetic_order": "antiferromagnetic"}, "notes_on_the_results": {"notes": ["Every transition is moved up by 1.16 eV, which makes the least direct gap 1.58 eV, as in HSE06. The band gap in HSE06 is 1.44 eV, and without phonons nothing is absorbed between the two.", "The transition across r²SCAN's least direct gap is forbidden or nearly so: its Kane energy 2|p|²/m is under 0.01 eV. No transition at that point up to 3.0 eV higher has a mean Kane energy of 1 eV.", "The polarisations' onsets lie close together: their spread, from where one reaches 1 per μm to where all do, is 0.06 eV.", "Up to 9 eV, the mean ε₂, smoothed by 0.1 eV, has peaks of 1.0 at 2.9 eV, 2.3 at 5.4 eV and 4.1 at 6.7 eV.", "The mean index rises by 0.1033 from 656 to 486 nm, for an Abbe number of 10.7, which doesn't count, since the crystal absorbs at or near those wavelengths.", "Sunlight (AM1.5G) offers 31.2 mA/cm² above the band gap of 1.44 eV, of which a film 500 nm thick on a mirror, with no reflection at its front, absorbs 8.1 by direct transitions. With only the radiative loss of a perfect absorber with that gap, a film's efficiency would be 8.3%. That is as uncertain as the absorption near the edge.", "The shift exceeds the gap that it corrects, so the strength of the absorption near the edge is uncertain. Where that absorption is strong, the index is uncertain too, even at long wavelengths. In a magnet one shift for all transitions is crude, and those within an ion's own shell, which colour many such crystals, are missing. If p, d or f levels of Re form a band edge, spin–orbit coupling mixes them, which can brighten a weak or forbidden transition, though not one that parity forbids.", "The order of its spins splits polarisations that the given structure makes alike, so the spread of the onsets is unsure, and the birefringence may owe something to that order.", "HSE06 can hold up moments and open a false gap in a compound of a 4d or 5d metal that is really a metal, as many ruthenates and molybdates are.", "The remaining notes are on the crystal's structure and ground state.", "Without a U, the gap in r²SCAN of a compound with moments on an open d shell can be several times too narrow."]}, "run_times": {"this_property": ["HSE06 single point with band energies (28 atoms, 18 k-points, bands at 5 k-points, spin-polarised): 51 s on 16 vCPUs (AMD EPYC).", "r²SCAN single point with independent-particle optics (28 atoms, 200 k-points, 100-point k-mesh for the optics, 260 bands, k·p interpolation between the k-points, spin-polarised): 4.9 min on 16 vCPUs (Intel Xeon).", "r²SCAN single point with independent-particle optics (28 atoms, 200 k-points, 1 k-point for the optics, 83 empty bands, spin-polarised): 83 s on 16 vCPUs (AMD EPYC).", "Together these used 1.9 vCPU-hours."]}}